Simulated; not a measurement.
{"formula": "Ca2UMoO6", "space_group": "R3", "property": "magnetic ground state among collinear orders", "method": {"name": "r²SCAN+U (U = 1 eV on uranium and 2.7 eV on Mo)", "program": "dft", "known_error": "On oxides and halides of Ce and uranium we have tested it on only two measured magnets, which are too few to give its error."}, "notes": ["The moments are spins alone, and a site's is that within a sphere whose radius is about 0.4 of its atom's shortest bond. That holds only a third to three quarters of a 4d or 5d ion's spin.", "The values with spin–orbit coupling rest on a further run, with no atom moved and the spins started along c. All the others leave it out. A small change in an actinide's spin doesn't show that the coupling matters little.", "The moments on uranium are the spins alone, without the orbital moment, which opposes the spin and is usually as large or larger. The real moments on uranium, and their order, may be quite different, or they may vanish.", "The gap in r²SCAN+U may be too narrow, but a U on Mo or W can also open a gap in a crystal that is really a metal."], "caution": "Some of these results are doubtful; see the notes after them.", "structure": {"cell": {"a": 5.739, "c": 14.499}, "sites": [["Ca", "3a", 0, 0, 0], ["Ca", "3a", 0, 0, 0.4994], ["U", "3a", 0, 0, 0.7214], ["Mo", "3a", 0, 0, 0.2201], ["O", "9b", 0.07, 0.3528, 0.7955], ["O", "9b", 0.0675, 0.7178, 0.2949]], "relaxed_in": "r²SCAN+U (U = 1 eV on uranium and 2.7 eV on Mo)", "starting_structure": "a calculated one from the Alexandria database"}, "values": {"magnetic_order": "ferromagnetic", "kind_of_order_is_decided_in_this_method": true, "net_moment_μB_per_formula_unit": 4.0, "magnetisation_T": 0.34, "site_moments_μB": {"U": 0.98, "Mo": 1.73}, "with_spin_orbit": {"sizes_of_spin_moments_μB": {"U": 0.92, "Mo": 1.73}, "net_spin_moment_μB_per_formula_unit": 3.94}, "without_it_on_the_same_k_points": {"sizes_of_spin_moments_μB": {"U": 0.98, "Mo": 1.73}, "net_spin_moment_μB_per_formula_unit": 4.0}, "list_of_orders": [{"order": "parallel spins", "energy_meV_per_magnetic_atom": 0}, {"order": "spins opposed in 1/6 of the Mo–U pairs at 4.09 Å and 1/6 at 4.11 Å", "energy_meV_per_magnetic_atom": 4.2}, {"order": "spins opposed in 1/3 of the Mo–U pairs at 4.09 Å and 1/3 at 4.11 Å", "energy_meV_per_magnetic_atom": 8.1}, {"order": "spins opposed in all of the Mo–U pairs at 4.09 Å and none at 4.11 Å", "energy_meV_per_magnetic_atom": 12.0}, {"order": "Mo opposed to U (spins opposed in all of the Mo–U pairs at 4.09 Å and all at 4.11 Å)", "energy_meV_per_magnetic_atom": 27}]}, "ground_state": {"method": "r²SCAN+U", "program": "dft", "energy_above_hull_meV_per_atom": 23}, "notes_on_the_results": {"notes": ["By their coarse meshes of k-points, the list's energies can be several meV off.", "The crystal lies 23 meV per atom above another structure of this formula, one from our own calculations in space group P2_1/c.", "The pairs that O bridges at over 140° are Mo–O–U at 4.09 Å (146°) and 4.11 Å (146°).", "This is the lowest state found from ten collinear starts. The list's distances and energies, per U or Mo atom, are from rougher runs with fewer k-points, on the structure relaxed from parallel spins. With the two compared states relaxed and with the full k-points, the best other state of short period (spins opposed in 1/3 of the pairs at 4.09 Å and 1/3 at 4.11 Å) lies 7.9 meV per U or Mo atom higher. An order that turns over less often, as with two layers up and two down, or unevenly, as with one spin in four, lies closer to parallel spins, at +4.2 meV per U or Mo atom with the full k-points, but isn't counted as the best other state. The list leaves out further states, from +12.7 up.", "The electrons with a U may settle in several states, and this is the lowest that a search found in this cell."]}}